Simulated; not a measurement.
{"formula": "La5Ir2In2", "space_group": "Cmce", "property": "electric field gradients and quadrupole couplings", "method": {"name": "r²SCAN", "program": "dft", "known_error": "These runs use's own PAW data, which differ from the ground state's."}, "notes": ["The gradients are for atoms at rest. Vzz is the tensor's principal value of largest size. A coupling is the size of eQVzz/h, for the isotope's tabulated quadrupole moment Q (Stone, IAEA, INDC(NDS)-0833, 2021). A site's number counts its element's sites in the structure's order.", "Spin–orbit coupling is left out, which can move the gradients at and beside Ir and In. In our tests it moved some heavy elements' by next to nothing, and Bi's in Bi₂Se₃ by over half."], "caution": "Some of these results are doubtful; see the notes after them.", "values": {"sites": {"La1": {"Vzz_1e21_V_per_m2": 7.14, "asymmetry": 0.37, "isotope": "139La", "quadrupole_coupling_size_MHz": 35.6, "highest_NQR_line_MHz": 7.52}, "La2": {"Vzz_1e21_V_per_m2": 7.22, "asymmetry": 0.46, "isotope": "139La", "quadrupole_coupling_size_MHz": 36.0, "highest_NQR_line_MHz": 7.54}, "Ir": {"Vzz_1e21_V_per_m2": -37.0, "asymmetry": 0.54, "Vzz_axis": "at 88° to its shortest bond (to La)", "isotope": "191Ir", "quadrupole_coupling_size_MHz": 730, "highest_NQR_line_MHz": 382}, "In": {"Vzz_1e21_V_per_m2": 14.5, "asymmetry": 0.47, "isotope": "115In", "quadrupole_coupling_size_MHz": 270, "highest_NQR_line_MHz": 44.2}}}, "structure": {"cell": {"a": 16.448, "b": 7.294, "c": 8.887}, "sites": [["La", "4a", 0, 0, 0], ["La", "16g", 0.1184, 0.1533, 0.3214], ["Ir", "8f", 0, 0.1367, 0.6185], ["In", "8d", 0.2141, 0, 0]], "relaxed_in": "r²SCAN", "starting_structure": "a calculated one from the Alexandria database"}, "ground_state": {"method": "r²SCAN", "program": "dft", "energy_above_hull_meV_per_atom": 70, "magnetic_order": "none"}, "notes_on_the_results": {"notes": ["By Löwdin's projections in the DFT code, Ir's d orbitals hold 8.09 electrons, and dxy + dx²−y² − (dxz + dyz)/2 − dz² is +0.03, with z along the axis of Vzz. These counts move charge from anions to cations, so they compare only between sites with like neighbours, and to about 0.03 electron. A positive imbalance makes Vzz more positive, but uneven p orbitals, which aren't counted, often outweigh it.", "The gradient at Ir is less sure than the known error says.", "At La1, La2 and In, a coarser mesh of k-points may change the gradient by up to a quarter, or by 0.04 × 10²¹ V/m² where it is small."]}, "run_times": {"this_property": ["r²SCAN single point with electric field gradients (18 atoms, 384 k-points): 3.3 min on 4 vCPUs (Intel Xeon).", "r²SCAN single point with electric field gradients on a coarser k-mesh as a check (18 atoms, 160 k-points): 3.5 min on 4 vCPUs (Intel Xeon).", "r²SCAN single point (18 atoms, 160 k-points): 20 s on 16 vCPUs (AMD EPYC).", "Together these used 33 vCPU-minutes."]}}